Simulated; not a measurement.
{"property": "XPS core-level shifts at a defect", "host": "wurtzite AlN", "formula": "AlN", "space_group": "P6_3mc", "defect": "O on a site of N next to Sc on a site of Al", "symbol": "O_N–Sc_Al(+1)", "charge": 1, "series": ["Core-level shifts of Sc in wurtzite AlN", "Core-level shifts of O in wurtzite AlN", "Core-level shifts of the host's atoms around a guest on a site of N next to Sc on a site of Al in wurtzite AlN"], "method": "Every value is calculated by DFT, and not measured, in the plane-wave PAW program VASP 6.6.1. The cell has 160 sites, on a lattice from r²SCAN in our DFT code, with one mean-value k-point, a cutoff of 410 eV and the PAW files Al_GW, N, O and Sc_sv. The start is the lowest state of this charge in an earlier search of many sites, shapes and spins, in r²SCAN and HSE06. Its relaxation is in the meta-GGA r²SCAN, as a closed shell. That state's bonds, charges and core levels are used to choose at most three atoms, within 5.5 Å of the defect. On that structure, r²SCAN, the screened hybrid HSE06 and the GGA PBEsol give each one's binding energy as the difference of two total energies (ΔSCF), without and with a whole core hole. Its electron leaves the cell, the valence electrons relax, and the atoms and the other core electrons are held. The hole has no spin, and there is no spin–orbit coupling. Such an energy holds a constant of the PAW file, so only its shift is given, from a reference in the same supercell. Our own code aligns each cell with the perfect one by its far atoms' core levels, and takes out the potential of a charged defect's images, as Kumagai and Oba's point charges (Phys. Rev. B 89, 195205) in the crystal's calculated static permittivity. Bader charges are from critic2, with the smooth valence density summed in the whole density's basins, so they can differ from all-electron ones. The warm-ups start from neutral atoms' density, which in a charged cell draws a harmless warning from VASP's mixer (BRMIX).", "definitions": "A positive shift is to a higher binding energy. It's that between two peaks of one sample, with one Fermi level, in the limit of few defects. A defect that moves the Fermi level also moves all the peaks together, which isn't counted. A charged defect's own potential is counted, with no screening by free carriers or by a nearby defect of the other sign. The initial-state part is from the Kohn–Sham core level in the ground state, and the screening part is the rest, which is negative where the electrons screen the hole better than at the reference. The final state is the one that an SCF with a closed shell reached, and there are no satellites, widths or intensities. Few atoms lie beside a dilute defect, so a shift doesn't show that its peak could be seen. A small v is a vacancy.", "lab_check": "This method missed its lab check, whose mark was a mean miss of 25%. On 36 shifts of a host's atom with one or two known bonds changed, r²SCAN's mean miss was 0.63 eV, or 56% of the measured shifts' mean size (59% in HSE06 and 52% in PBEsol). Of the 34 that were measured at 0.3 eV or more, it gave 33 the right sign and 1 almost no shift, but it gave the smaller shift of Si–H in silicon the wrong sign. All are lines of O, C, Si, Ge or As, so no metal's line was checked, and none was measured at a lone defect in a bulk crystal. They are of the same bond at a surface, at an interface or in a film, where its strain, screening and charge differ. Our shift was too large in 13 of the 14 where our defect was charged (mostly O–H), and too small in 15 of the 22 where it was neutral. On 6 shifts between two forms of a guest, mostly in heavily doped or implanted samples, r²SCAN's mean miss was 2.55 eV (89%), with every sign right. Most of that miss is from two shifts in SiO₂ between forms of opposite charge, which it made about 2.5 times too large.", "known_error": "In our tests in r²SCAN, a cell about twice as large moved 35 shifts at 16 charged defects by a mean 0.02 eV (1.5% of their mean size) and at most 0.08, and 12 shifts at 6 neutral ones by a mean 0.04 eV (6%) and at most 0.15, at a deep defect in silicon. A cutoff of 600 eV with harder PAW files for the light elements moved 20 shifts by a mean 0.01 eV (0.7%). Like atoms' core levels in the perfect cells differ by up to 0.04 eV, and mostly by under 0.01, so a shift of under 0.1 eV means little. Searching 61 defects again, with three times the random moves, found a lower state at 7 of their 183 stable charges (4%).", "lines": [{"line": "Sc 2p", "atom": "Sc1", "which": "the defect's own Sc", "neighbours_in_r²SCAN": "3 N at 2.02 to 2.06 Å and 1 O at 2.10 Å", "Bader_charge_in_r²SCAN_e": 1.87, "against": "the line of Sc_Al(0) in the same crystal", "shift_eV": {"r²SCAN": 1.11, "HSE06": 1.13, "PBEsol": 1.04}, "agreement_between_methods": "The three methods agree on the sign. They span 0.09 eV, or 8% of their mean size.", "parts_in_r²SCAN_eV": {"initial_state": 1.13, "screening": -0.02}, "alignment_and_images_included_in_r²SCAN_eV": 0.41, "reference_sites_in_r²SCAN": [{"neighbours": "4 N at 2.04 to 2.08 Å", "Bader_charge_e": 1.85}]}, {"line": "O 1s", "atom": "O2", "which": "the defect's own O", "neighbours_in_r²SCAN": "3 Al at 1.91 to 1.93 Å and 1 Sc at 2.10 Å", "Bader_charge_in_r²SCAN_e": -1.67, "against": "the line of O_N(+1) in the same crystal", "shift_eV": {"r²SCAN": -0.27, "HSE06": -0.22, "PBEsol": -0.24}, "agreement_between_methods": "The three methods agree on the sign. They span 0.05 eV, or 21% of their mean size.", "parts_in_r²SCAN_eV": {"initial_state": -0.29, "screening": 0.02}, "alignment_and_images_included_in_r²SCAN_eV": 0.01, "reference_sites_in_r²SCAN": [{"neighbours": "4 Al at 1.95 to 1.98 Å", "Bader_charge_e": -1.74}]}, {"line": "N 1s", "atom": "N7", "which": "the N whose bonds the defect changes most, or one of several such, which is on or near a site of its own, 2.0 Å from the nearest part of the defect", "neighbours_in_r²SCAN": "3 Al at 1.87 to 1.88 Å and 1 Sc at 2.02 Å", "Bader_charge_in_r²SCAN_e": -2.23, "against": "the line of N in the perfect crystal", "shift_eV": {"r²SCAN": 0.17, "HSE06": 0.17, "PBEsol": 0.18}, "agreement_between_methods": "The three methods agree on the sign. They span 0.01 eV, or 6% of their mean size.", "parts_in_r²SCAN_eV": {"initial_state": 0.32, "screening": -0.15}, "alignment_and_images_included_in_r²SCAN_eV": 0.41, "reference_sites_in_r²SCAN": [{"neighbours": "4 Al at 1.89 to 1.90 Å", "Bader_charge_e": -2.4}]}], "structure_in_r²SCAN": {"shape": "One Sc lies on a 4-fold site of Al, with 3 N at 2.02 to 2.06 Å and 1 O at 2.10 Å. One O lies on a 4-fold site of N, with 3 Al at 1.91 to 1.93 Å and 1 Sc at 2.10 Å. Those two atoms are 2.10 Å apart.", "largest_force_eV_per_Å": 0.02, "nearest_and_most_shifted_atoms": {"columns": "atom, x, y and z (Å from the defect's middle), Bader charge (e), and initial-state shift (eV; Al 2p, N 1s, O 1s and Sc 2p) from its own site in the perfect crystal, or for one of the defect's own atoms from its reference", "rows": ["Sc1 0.000 -1.007 0.297 +1.87 +1.13", "O2 0.000 1.007 -0.297 -1.67 -0.29", "Al3 1.615 1.755 0.386 +2.41 +1.05", "Al4 -1.614 1.756 0.386 +2.41 +1.05", "Al5 0.000 0.833 -2.221 +2.41 +1.06", "N6 1.674 -1.993 -0.249 -2.23 +0.32", "N7 -1.674 -1.993 -0.249 -2.23 +0.32", "N8 0.000 -1.015 2.357 -2.25 +0.45", "N9 0.000 -1.004 -2.606 -2.40 +0.96", "N10 -1.556 3.498 -0.219 -2.39 +0.50", "N11 1.557 3.498 -0.216 -2.39 +0.51", "N12 1.566 1.688 -2.697 -2.40 +0.57", "N13 -1.566 1.688 -2.697 -2.40 +0.57", "N14 -1.537 1.666 2.255 -2.40 +0.65", "N15 1.538 1.665 2.256 -2.39 +0.65", "Al16 -1.597 -1.946 -2.130 +2.40 +0.44", "N17 -3.079 0.767 -0.212 -2.40 +0.69", "N18 3.080 0.765 -0.212 -2.40 +0.69"]}, "references": {"O_N(+1)": "One O lies on a 4-fold site of N, with 4 Al at 1.95 to 1.98 Å.", "Sc_Al(0)": "One Sc lies on a 4-fold site of Al, with 4 N at 2.04 to 2.08 Å."}, "primitive_cell_Å": ["3.1071 0.0000 0.0000", "-1.5536 2.6908 0.0000", "0.0000 0.0000 4.9789"], "supercell_matrix": [[-4, 0, 0], [1, -2, 2], [2, 5, 0]], "nearest_image_Å": 12.4}, "run_times": ["r²SCAN relaxation in VASP, with core levels and a triplet's single point, 3 runs (160 atoms): 415 to 496 s each on 16 vCPUs (AMD EPYC).", "r²SCAN relaxation of the perfect cell in VASP, with core levels (160 atoms): 205 s on 16 vCPUs (AMD EPYC).", "r²SCAN single point in VASP, and its Bader charges in critic2, 4 runs (160 atoms): 135 to 268 s each on 16 vCPUs (AMD EPYC, Intel Xeon).", "r²SCAN single points without a core hole and with each, in VASP, from a semilocal warm-up, 4 runs (160 atoms): 313 to 920 s each on 16 vCPUs (AMD EPYC, Intel Xeon).", "HSE06 single point without a core hole, in VASP, from a semilocal warm-up, 4 runs (160 atoms): 359 to 629 s each on 16 vCPUs (AMD EPYC, Intel Xeon).", "HSE06 single point with a core hole, in VASP, from a semilocal warm-up, 6 runs (160 atoms): 350 to 920 s each on 16 vCPUs (AMD EPYC, Intel Xeon).", "PBEsol single points without a core hole and with each, in VASP, from a semilocal warm-up, 4 runs (160 atoms): 100 to 600 s each on 16 vCPUs (AMD EPYC, Intel Xeon).", "PBEsol single point without a core hole, in VASP, from a semilocal warm-up (160 atoms): 59 s on 16 vCPUs (Intel Xeon)."]}